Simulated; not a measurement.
{"formula": "CaCu3Rh4O12", "space_group": "Im-3", "property": "band gap", "method": {"name": "HSE06, without phonons or spin–orbit coupling", "program": "The DFT code, with its own PAW data", "known_error": "We have no test on such magnets, and in our tests on 44 magnetic insulators of 3d metals HSE06 missed the measured gap by 0.7 eV on average."}, "notes": ["In our tests on eight semiconductors of Ru or Ir, HSE06's gaps were 0.3 eV wider than measured on average, and r²SCAN's were the nearer in six.", "An atomic sphere holds only a third to three quarters of a 4d or 5d ion's spin.", "The remaining notes are on the crystal's structure and ground state.", "The measured crystal that matches it was made under high pressure, and may be only metastable at normal pressure.", "r²SCAN binds monovalent Cu in oxides too weakly against divalent Cu and the metal, by about 0.1 eV for each Cu atom in our test against measurement. So it makes Cu₂O unstable against CuO and Cu, though the real one is stable.", "Without a U, r²SCAN can turn an insulating oxide or halide with moments into a metal.", "r²SCAN can give a metal moments that are too large, or that the real one lacks, and can choose the wrong order."], "caution": "Some of these results are doubtful; see the notes after them.", "values": {"band_gap_eV": 0.2, "gap_type": null, "least_direct_gap_eV": null, "sizes_of_the_largest_moments_within_atomic_spheres_μB": {"Rh": 0.51}}, "structure": {"cell": {"a": 7.387}, "sites": [["Ca", "2a", 0, 0, 0], ["Cu", "6b", 0, 0.5, 0.5], ["Rh", "8c", 0.25, 0.25, 0.25], ["O", "24g", 0, 0.1672, 0.3108]], "relaxed_in": "r²SCAN", "starting_structure": "a measured one from the Crystallography Open Database"}, "ground_state": {"method": "r²SCAN", "program": "dft", "energy_above_hull_meV_per_atom": 9, "band_gap_eV": null, "magnetic_order": "ferromagnetic"}, "notes_on_the_results": {"notes": ["By itself the majority spin has a gap of 1.03 eV, and the minority spin one of 0.20.", "The band edges were sought over the whole zone, but the least direct gap wasn't.", "HSE06's state is the lowest that the DFT code found in a search among other orbitals, spin states and valences, in the ground state's cell and magnetic order.", "It lies 5.5 meV per atom below the state that HSE06 reaches without a search, which has no gap.", "Atoms of Rh whose moments are alike in size in r²SCAN, at about 0.16 μB, have from 0.04 to 0.51 μB in it.", "Its electrons have less symmetry than the structure, which wasn't relaxed in that state.", "A distortion would probably widen the gap.", "The search can miss a lower state, and doesn't try orders of the charges or orbitals that need a larger cell.", "The gap is from a k-mesh of 125 points, and changes by under 1% on one of 343.", "HSE06 can hold up moments and open a false gap in a compound of a 4d or 5d metal that is really a metal, as many ruthenates and molybdates are.", "The remaining notes are on the crystal's structure and ground state.", "The Rh ions lie on a symmetry axis and, by a rough count from the net moment, may have their d level partly filled. Uniform strains that split it led to no clearly lower state, but no run started from a Jahn–Teller distortion that alternates from ion to ion. So r²SCAN could have missed a gap that needs such a distortion, or an order of the orbitals or charges."]}, "run_times": {"this_property": ["HSE06 single point (20 atoms, 5×5×5 k-mesh, spin-polarised): 98 s on 16 vCPUs (Intel Xeon).", "HSE06 search for a lower state of the electrons (20 atoms, 5×5×5 k-mesh, spin-polarised): 30 min on 16 vCPUs (Intel Xeon).", "HSE06 single point with a search for the band edges (20 atoms, 5×5×5 k-mesh, spin-polarised): 69 s on 16 vCPUs (Intel Xeon).", "HSE06 single point with a search for the band edges, on a denser k-mesh (20 atoms, 7×7×7 k-mesh, spin-polarised): 3.3 min on 16 vCPUs (Intel Xeon).", "Together these used 9.6 vCPU-hours."]}}